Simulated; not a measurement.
{"formula": "Y3Mg3CuGaAl", "space_group": "P-6", "property": "Bader charges", "method": {"name": "r²SCAN, with Bader's analysis of the density", "program": "our DFT code", "known_error": "In our tests on over 100 crystals, our DFT code's and VASP's mean charges of an element differed by 0.01 e in the median, and by about 0.3 e at most, in perchlorates, where our DFT code's match a calculation with all the electrons."}, "notes": ["A Bader charge is not an oxidation state: in a salt it's usually smaller, and in an alloy it also counts how the atoms share the space.", "Our own script averages the atoms' charges, and gives any maximum of the density on a bond between two like atoms of a non-metal or metalloid to those atoms.", "Electrons between the atoms, as in an electride, count as an atom's unless the density has a maximum there."], "values": {"mean_charges_e": {"Y": 1.48, "Mg": 1.29, "Cu": -3.08, "Ga": -2.64, "Al": -2.62}, "mean_basin_volumes_Å3": {"Y": 18.4, "Mg": 8.7, "Cu": 41.3, "Ga": 38.5, "Al": 41.0}}, "structure": {"cell": {"a": 7.353, "c": 4.322}, "sites": [["Y", "3j", 0.006, 0.4158, 0], ["Mg", "3k", 0.0011, 0.7612, 0.5], ["Cu", "1a", 0, 0, 0], ["Ga", "1d", "1/3", "2/3", 0.5], ["Al", "1f", "2/3", "1/3", 0.5]], "relaxed_in": "r²SCAN", "starting_structure": "a calculated one from the Open Quantum Materials Database"}, "ground_state": {"method": "r²SCAN", "program": "our DFT code", "energy_above_hull_meV_per_atom": 0, "magnetic_order": "none"}, "run_times": {"this_property": ["Our DFT code, r²SCAN single point with Bader charges (9 atoms, 588 k-points): 50 s on 4 vCPUs (AMD EPYC)."]}}